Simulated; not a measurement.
{"formula": "Pd5Pt2Au", "space_group": "C2/m", "property": "magnetic ground state among collinear orders", "method": {"name": "r²SCAN", "program": "dft", "known_error": "On metals with no moment on V to Ni or in an f shell in our tests, it told rightly whether a magnet has a net moment or is an antiferromagnet in 4 of 7, gave moments to 7 of 18 that have no magnetic order, and made weak magnets' moments several times too large. Its competing phases and elements may have used any of our builds. Put on one zero, their energies agreed within 0.13 meV per atom in nine of ten, but about one magnetic run in fifty ended in another state."}, "notes": ["The moments are spins alone, and a site's is that within a sphere whose radius is about 0.4 of its atom's shortest bond.", "A label such as Pd1 counts that element's sites, in the structure's order.", "The values with spin–orbit coupling rest on a further run, with no atom moved and the spins started along c. All the others leave it out."], "caution": "Some of these results are doubtful; see the notes after them.", "values": {"magnetic_order": "ferromagnetic", "kind_of_order_is_decided_in_this_method": false, "net_moment_μB_per_formula_unit": 1.09, "magnetisation_T": 0.1, "site_moments_μB": {"Pd1": 0.13, "Pd2": 0.13, "Pd3": 0.15, "Pt": 0.2, "Au": 0.04}, "spin_polarisation_at_fermi_level_percent": -10, "with_spin_orbit": {"sizes_of_spin_moments_μB": {"Pd": 0.05, "Pt": 0.07}, "net_spin_moment_μB_per_formula_unit": 0.39}, "without_it_on_the_same_k_points": {"sizes_of_spin_moments_μB": {"Pd": 0.21, "Pt": 0.28}, "net_spin_moment_μB_per_formula_unit": 1.58}, "list_of_orders": [{"order": "parallel spins", "energy_meV_per_magnetic_atom": 0}, {"order": "no moments", "energy_meV_per_magnetic_atom": 0.5}]}, "structure": {"cell": {"a": 7.31, "b": 4.697, "c": 7.319, "beta": 100.08}, "sites": [["Pd", "2a", 0, 0, 0], ["Pd", "4i", 0.1245, 0, 0.3726], ["Pd", "4i", 0.3747, 0, 0.1231], ["Pt", "4i", 0.2488, 0, 0.7531], ["Au", "2d", 0, 0.5, 0.5]], "relaxed_in": "r²SCAN", "starting_structure": "a calculated one from the Alexandria database"}, "ground_state": {"method": "r²SCAN", "program": "dft", "energy_above_hull_meV_per_atom": 81}, "notes_on_the_results": {"notes": ["By their coarse meshes of k-points, the list's energies can be several meV off.", "The polarisation is averaged over about 0.1 eV, and is negative since it favours the minority spin.", "The magnetic order is undecided, since the lowest states are too close to rank with confidence. One of them has no moments, and the values are for another. DFT often gives a metal weak moments that the real one lacks, so this one's may not be real.", "This is the lowest state found from seven collinear starts. The list's distances and energies, per Pd or Pt atom, are from rougher runs with fewer k-points, on the structure relaxed from parallel spins. With the two compared states relaxed and with the full k-points, the best other state lies 0.4 meV per Pd or Pt atom higher.", "Its states at the Fermi level have no value with spin–orbit coupling, since the ground state and the further runs with it and without it don't all have the same net moment, which may or may not be the coupling's doing."]}}